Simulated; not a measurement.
{"formula": "YAu2Si2", "space_group": "I4/mmm", "property": "surface energy and work function", "of": {"face": "(1 0 1)", "terminations": ["Y, with Au at 0.98 Å beneath it as cut", "Au, with Si at 0.54 Å beneath it as cut"]}, "method": {"name": "r²SCAN on a slab", "program": "dft", "known_error": "In our r²SCAN tests, work functions were 0.2 eV too low on average and up to 0.7 (37 faces of 16 crystals), and five elements' mean surface energies within 21% of measurement; compounds' are untested."}, "notes": ["The surface stress is rough: in our test on one face of a metal, it went from 0.8 to 1.9 N/m with the mesh and the thickness.", "The cut breaks 17.1 Y–Au (3.32 Å), 17.1 Y–Si (3.21 Å), 8.5 Au–Au (3.00 Å) and 8.5 Au–Si (2.54 Å) bonds per nm², for the two new faces together.", "The slab's two sides differ, so its energy and stress are their means, and any pair of numbers is in the order of the terminations.", "The slab is bare and stoichiometric. A learned potential (PET-OMat) chose its cut and starting positions, from which r²SCAN relaxed it, with its middle held. A reconstruction may have been missed, and no other thickness was tried.", "The values leave out spin–orbit coupling."], "values": {"mean_surface_energy_J_per_m2": 1.15, "work_function_eV": [2.84, 4.8], "mean_tensile_surface_stress_averaged_over_directions_N_per_m": 1.3, "outer_atoms_move_out_from_slab_middle_A": [{"Y": -0.4}, {"Au": -0.35}]}, "structure": {"cell": {"a": 4.248, "c": 10.182}, "sites": [["Y", "2a", 0, 0, 0], ["Au", "4d", 0, 0.5, 0.25], ["Si", "4e", 0, 0, 0.3875]], "relaxed_in": "r²SCAN", "starting_structure": "a calculated one from the Materials Project", "slab": {"atoms": 20, "thickness_A": 15.7, "surface_cell": {"a": 4.25, "b": 5.91, "gamma": 111.1}}}, "ground_state": {"method": "r²SCAN", "program": "dft", "energy_above_hull_meV_per_atom": 7, "magnetic_order": "none"}, "notes_on_the_results": {"notes": ["Another cut of this face gives 1.12 J/m²."]}, "run_times": {"this_property": ["The learned potential PET-OMat, first guess at the structure, which DFT may not use (5 atoms): 10 s on 4 vCPUs (AMD EPYC).", "The learned potential PET-OMat, screening and relaxations of candidate slabs, 3 runs (at most 112 atoms): from 26 s (1 face) to 2.5 min (12 faces) on 16 vCPUs (Intel Xeon), summing to 3.5 min.", "r²SCAN relaxation in a fixed cell, 4 runs (cell with vacuum): from 36 s (30 atoms, 36 k-points, 5 steps) to 66 s (20 atoms, 81 k-points, 7 steps) on 16 vCPUs (AMD EPYC), summing to 3.8 min.", "r²SCAN single point, 6 runs: from 15 s (10 atoms, 1,053 k-points) to 56 s (20 atoms, 169 k-points, cell with vacuum) on 16 vCPUs (AMD EPYC), summing to 4.0 min.", "r²SCAN single point, 2 runs (5 atoms): 1.7 min (2,873 k-points) and 2.6 min (2,275 k-points) on 4 vCPUs (AMD EPYC).", "Together these used 3.3 vCPU-hours.", "These runs were for 4 cuts of its faces together."]}}